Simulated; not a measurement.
{"formula": "Ac2CdOsO8", "space_group": "P-1", "property": "Bader charges", "method": {"name": "r²SCAN, with Bader's analysis of the density", "program": "our DFT code", "known_error": "In our tests on over 100 crystals, our DFT code's and VASP's mean charges of an element differed by 0.01 e in the median, and by about 0.3 e at most, in perchlorates, where our DFT code's match a calculation with all the electrons."}, "notes": ["Sites are numbered by element in the order of the structure's list, and are given only where an element's atoms differ by 0.05 e or more.", "A Bader charge is not an oxidation state: in a salt it's usually smaller, and in an alloy it also counts how the atoms share the space.", "Our own script averages the atoms' charges, and gives any maximum of the density on a bond between two like atoms of a non-metal or metalloid to those atoms.", "The values leave out spin–orbit coupling.", "The remaining notes are on the crystal's structure and ground state.", "The gap of an oxide of Zn, Cd, In or tetravalent Sn in r²SCAN is often half the real one."], "caution": "The crystal's structure or ground state is in some doubt; see the notes after the results.", "values": {"mean_charges_e": {"Cd": 1.22, "Ac": 2.35, "Os": 2.91, "O": -1.1}, "charges_of_unlike_sites_e": {"O1": -1.01, "O2": -1.04, "O3": -1.3, "O4": -1.06}, "mean_basin_volumes_Å3": {"Cd": 18.0, "Ac": 20.6, "Os": 8.9, "O": 13.1}}, "structure": {"cell": {"a": 4.29, "b": 5.504, "c": 7.36, "alpha": 94.51, "beta": 89.13, "gamma": 94.19}, "sites": [["Cd", "1a", 0, 0, 0], ["Ac", "2i", 0.308, 0.5086, 0.7547], ["Os", "1b", 0, 0, 0.5], ["O", "2i", 0.2212, 0.7846, 0.3539], ["O", "2i", 0.2385, 0.9626, 0.7042], ["O", "2i", 0.2277, 0.3371, 0.0559], ["O", "2i", 0.2594, 0.2691, 0.4434]], "relaxed_in": "r²SCAN", "starting_structure": "a calculated one from the Alexandria database"}, "ground_state": {"method": "r²SCAN", "program": "our DFT code", "energy_above_hull_meV_per_atom": 29, "magnetic_order": "none"}, "notes_on_the_results": {"notes": ["The remaining notes are on the crystal's structure and ground state.", "The crystal's relaxation moved far from the starting structure."]}, "run_times": {"this_property": ["Our DFT code, r²SCAN single point with Bader charges (12 atoms, 240 k-points): 25 s on 16 vCPUs (Intel Xeon)."]}}